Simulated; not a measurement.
{"formula": "CdIn2S4", "space_group": "Fd-3m", "property": "electric field gradients and quadrupole couplings", "method": {"name": "r²SCAN", "program": "dft", "known_error": "In our tests on 74 crystals, 83 quadrupole couplings of various elements lay typically 10% from the measured ones, and within 25% four times in five, though small ones can be far off."}, "notes": ["The gradients are for atoms at rest. Vzz is the tensor's principal value of largest size. A coupling is the size of eQVzz/h, for the isotope's tabulated quadrupole moment Q (Stone, IAEA, INDC(NDS)-0833, 2021).", "Spin–orbit coupling is left out, which can move the gradients at and beside In. In our tests it moved some heavy elements' by next to nothing, and Bi's in Bi₂Se₃ by over half.", "The remaining notes are on the crystal's structure and ground state.", "The gap in r²SCAN is typically 20 to 30% too narrow, by our tests."], "caution": "The crystal's structure or ground state is in some doubt; see the notes after the results.", "values": {"sites": {"Cd": {"Vzz_1e21_V_per_m2": 0.0}, "In": {"Vzz_1e21_V_per_m2": -1.72, "asymmetry": 0.0, "Vzz_axis": "along ⟨111⟩", "isotope": "115In", "quadrupole_coupling_size_MHz": 32.2, "highest_NQR_line_MHz": 5.36}, "S": {"Vzz_1e21_V_per_m2": 2.19, "asymmetry": 0.0, "isotope": "33S", "quadrupole_coupling_size_MHz": 3.67, "highest_NQR_line_MHz": 1.84}}}, "structure": {"origin_choice": 2, "cell": {"a": 10.919}, "sites": [["Cd", "8a", 0.125, 0.125, 0.125], ["In", "16d", 0.5, 0.5, 0.5], ["S", "32e", 0.2595, 0.2595, 0.2595]], "relaxed_in": "r²SCAN", "starting_structure": "a measured one from the Crystallography Open Database"}, "ground_state": {"method": "r²SCAN", "program": "dft", "energy_above_hull_meV_per_atom": 0, "magnetic_order": "none"}, "notes_on_the_results": {"notes": ["Among the atoms of In, Vzz lies along 4 different directions.", "By Löwdin's projections, In's p orbital along the axis of Vzz holds 0.51 electrons, and the two across it 0.52 each on average. These counts move charge from anions to cations, so they compare only between sites with like neighbours, and to about 0.03 electron. In our tests an imbalance of under 0.2 electron followed the gradient poorly.", "The remaining notes are on the crystal's structure and ground state.", "Learned potentials relaxed some other structures of this formula and put them higher, and DFT didn't calculate them, so one may still be lower."]}, "run_times": {"this_property": ["r²SCAN single point with electric field gradients (14 atoms, 5×5×5 k-mesh): 8 s on 4 vCPUs (AMD EPYC).", "r²SCAN single point (14 atoms, 5×5×5 k-mesh): 11 s on 4 vCPUs (AMD EPYC).", "Together these used 76 vCPU-seconds."]}}